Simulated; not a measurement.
{"formula": "SrMg2F6", "space_group": "P-31m", "property": "spin–orbit splittings at the band edges", "method": {"name": "r²SCAN with spin–orbit coupling", "program": "dft", "known_error": "In our tests on 11 semiconductors with no atom heavier than tellurium, r²SCAN's split-off energies were typically 5% under the measured ones (in Carrier and Wei, arXiv:cond-mat/0403409), while its gaps are usually too narrow, and its spin splittings have had only one test against measurement (Sakano et al., arXiv:1205.3005)."}, "notes": ["The bands, and so the gap, were made self-consistent with spin–orbit coupling, with no atom moved.", "The crystal has an inversion, which with time reversal keeps every level twofold, so no band's spins are split.", "Coordinates of k are in the reciprocal axes of the conventional cell.", "The remaining notes are on the crystal's structure and ground state.", "The gap of a halide in r²SCAN is typically 25 to 35% too narrow, by our tests."], "structure": {"cell": {"a": 5.227, "c": 5.181}, "sites": [["Sr", "1a", 0, 0, 0], ["Mg", "2d", "1/3", "2/3", 0.5], ["F", "6k", 0.3681, 0, 0.2904]], "relaxed_in": "r²SCAN", "starting_structure": "a calculated one from the Alexandria database"}, "values": {"r²SCAN_gap_without_the_coupling_eV": 7.99, "r²SCAN_gap_with_the_coupling_eV": 7.99, "valence_top_at": "near k = (0.33, 0, 0)", "conduction_bottom_at": "Γ", "valence_spin_splitting_meV": 0, "valence_spin_splitting_coefficient_α_eV_Å": 0, "conduction_spin_splitting_meV": 0, "conduction_spin_splitting_coefficient_α_eV_Å": 0}, "ground_state": {"method": "r²SCAN", "program": "dft", "energy_above_hull_meV_per_atom": 21, "magnetic_order": "none"}, "notes_on_the_results": {"notes": ["Without the coupling, neither edge is a threefold level that lies clear of the other bands, so no split-off energy is given."]}, "run_times": {"this_property": ["r²SCAN+SOC single point with band energies (9 atoms, 81 k-points, with a search for the band edges over many further k-points): 7 s on 16 vCPUs (AMD EPYC)."]}}